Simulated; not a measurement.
{"formula": "ScAsS3", "space_group": "Pnma", "property": "electronic permittivity and Born charges", "method": {"name": "HSE06 perturbation theory, with the ions held, on the structure from r²SCAN+rVV10", "program": "dft", "known_error": "In our tests of HSE06 on 19 crystals without moments, the electronic permittivity was typically 2% from the measured one, and at worst 35% too low."}, "notes": ["The indices and the reflectance, at normal incidence, hold well below the gap and above the vibrations, and the polarisability is by Clausius and Mossotti's relation. A single permittivity is a mean over directions, and the single index and the reflectance follow from the mean electronic permittivity. The principal indices are listed lowest first, and the birefringence is their spread.", "Tensors have x along a and y in the plane of a and b, and a Born tensor is that of the atom at its site's listed position, with a row for each direction of the field. An element's sites are numbered in the structure's order.", "The structure's stability wasn't tested in HSE06."], "caution": "Some of these results are doubtful; see the notes after them.", "structure": {"cell": {"a": 9.532, "b": 3.614, "c": 12.889}, "sites": [["Sc", "4c", 0.1503, 0.25, 0.0364], ["As", "4c", 0.0607, 0.25, 0.639], ["S", "4c", 0.1624, 0.25, 0.478], ["S", "4c", 0.304, 0.25, 0.2062], ["S", "4c", 0.4926, 0.25, 0.6183]], "relaxed_in": "r²SCAN+rVV10", "starting_structure": "a calculated one from the Alexandria database"}, "values": {"electronic_permittivity": 6.93, "refractive_index": 2.63, "principal_refractive_indices": [2.468, 2.549, 2.866], "birefringence": 0.398, "reflectance_below_the_gap": 0.202, "electronic_polarisability_Å3_per_formula_unit": 17.6, "electronic_permittivity_tensor": [[6.5, 0, 0], [0, 8.21, 0], [0, 0, 6.09]], "born_charges_e": [{"site": "Sc", "mean": 3.43, "tensor": [[4.46, 0, 0.96], [0, 4.04, 0], [0.55, 0, 1.77]]}, {"site": "As", "mean": 2.75, "tensor": [[1.38, 0, -0.02], [0, 3.98, 0], [-0.1, 0, 2.88]]}, {"site": "S1", "mean": -2.04, "tensor": [[-2.28, 0, -0.25], [0, -2.17, 0], [0.2, 0, -1.67]]}, {"site": "S2", "mean": -1.65, "tensor": [[-0.94, 0, -0.27], [0, -3.25, 0], [0.19, 0, -0.76]]}, {"site": "S3", "mean": -2.49, "tensor": [[-2.63, 0, 0.27], [0, -2.61, 0], [0.08, 0, -2.23]]}]}, "ground_state": {"method": "r²SCAN+rVV10", "program": "dft", "energy_above_hull_meV_per_atom": 48, "magnetic_order": "none"}, "notes_on_the_results": {"notes": ["Where the gap without exact exchange is narrow or closed, as it is here, HSE06's electronic permittivity can be far off.", "The remaining notes are on the crystal's structure and ground state.", "At its size, the gap in r²SCAN+rVV10 is typically 20 to 40% too narrow, by our tests, and can be under half the real one."]}, "run_times": {"this_property": ["HSE06 single point (20 atoms, 20 k-points): 22 s on 16 vCPUs (AMD EPYC).", "HSE06 DFPT permittivity and Born charges with their ground state (20 atoms, 20 k-points, further k-points of its own for the field's response): 2.1 min on 32 vCPUs (AMD EPYC).", "Together these used 74 vCPU-minutes."]}}